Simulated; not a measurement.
{"formula": "SrPtGeO6", "space_group": "P-31c", "property": "orbital make-up of the electronic states", "method": {"name": "r²SCAN, with Löwdin's projections of the states", "program": "our DFT code", "known_error": "In our tests on 61 crystals, our DFT code and VASP agreed within 0.05 eV on a centre and 1 point on a share nine times in ten, but another choice of orbitals often changes a share by 10 to 60% of itself, and typically moves a centre by 0.1 eV, or by 0.3 for an early metal's d and 0.7 for a metal's p."}, "notes": ["Our DFT code projects the states on free atoms' orbitals, made orthogonal by Löwdin's method, and our own script averages over energy, so counts and shares are approximate.", "A shell's centre is the mean energy of the middle 80% of its filled states, over all its element's atoms, and its marks are the means around their 10% and 90% points. Its count includes its share of the bonds, so a formally empty shell has one too.", "What a shell has below the lowest energy that is counted, as in the 2s bands of N, O and F, is left out, so its count can be short.", "Energies are from the valence-band top, and states are counted down to −12 eV, or −17 for Ge 4s. A shell may have gaps between its marks, so its centre is a mean and needn't be a level. Weight in a distant band can pull a mark far out, and the centre too.", "The shares of the highest filled and the lowest empty state are means over any states that are degenerate with them. Those within 0.3 eV can differ, since a flatter band nearby can outweigh that state.", "The rest of the states lies in shells that aren't named, such as most elements' outer s, or in no orbital, as between the atoms. Most metals' empty p shells aren't projected on, so their neighbours' counts and shares take in part of that weight.", "The empty d shell of Sr is projected on for the shares, and not for the counts.", "The d shell of Sr is wide enough to take in part of the neighbours' states, so its weight in the filled states can be too high.", "These states are calculated without spin–orbit coupling, which would split Pt 5d, and could mix or swap the make-up of the band edges.", "The remaining notes are on the crystal's structure and ground state.", "With spin–orbit coupling a gap in r²SCAN is usually too narrow, so it needn't be nearer the real one than the gap without.", "The magnetic orders were compared without spin–orbit coupling, which is strong on Pt, and can change which is lowest.", "r²SCAN can choose the wrong magnetic order, or give one to a crystal that really has none."], "caution": "The crystal's structure or ground state is in some doubt; see the notes after the results.", "structure": {"cell": {"a": 5.089, "c": 10.868}, "sites": [["Sr", "2b", 0, 0, 0], ["Pt", "2c", "1/3", "2/3", 0.25], ["Ge", "2d", "2/3", "1/3", 0.25], ["O", "12i", 0.0082, 0.3753, 0.6532]], "relaxed_in": "r²SCAN", "starting_structure": "a calculated one from the Alexandria database"}, "values": {"filled_shells": {"Pt 5d": {"electrons_per_atom": 7.1, "centre_eV": -4.89, "lower_mark_eV": -6.9, "upper_mark_eV": -0.7}, "Ge 4s": {"electrons_per_atom": 0.6, "centre_eV": -7.37, "lower_mark_eV": -8.2, "upper_mark_eV": -4.0}, "Ge 4p": {"electrons_per_atom": 0.9, "centre_eV": -4.78, "lower_mark_eV": -6.9, "upper_mark_eV": -2.2}, "O 2p": {"electrons_per_atom": 4.9, "centre_eV": -2.95, "lower_mark_eV": -6.4, "upper_mark_eV": -0.9}}, "shares_within_0.3_eV_of_the_valence_band_top_percent": {"O 2p": 58, "Pt 5d": 35, "Sr 4d": 2, "Ge 4p": 1, "the rest": 3}, "shares_within_0.3_eV_of_the_conduction_band_bottom_percent": {"O 2p": 67, "Pt 5d": 29, "Sr 4d": 1, "Ge 4p": 1, "the rest": 2}, "shares_of_the_highest_filled_state_percent": {"O 2p": 55, "Pt 5d": 39, "Sr 4d": 2, "the rest": 4}, "shares_of_the_lowest_empty_state_percent": {"O 2p": 66, "Pt 5d": 29, "Sr 4d": 1, "Ge 4p": 1, "the rest": 2}}, "ground_state": {"method": "r²SCAN", "program": "our DFT code", "energy_above_hull_meV_per_atom": 89, "magnetic_order": "antiferromagnetic"}, "notes_on_the_results": {"notes": ["The remaining notes are on the crystal's structure and ground state.", "Without a U, the gap in r²SCAN of a compound with moments on an open d shell can be several times too narrow.", "By the formula's charges, its Pt has four 5d electrons, and in an octahedron spin–orbit coupling usually leaves such an ion with no moment (J = 0). So the real crystal may well have no moments on Pt, and no order of them. In our tests K₂OsBr₆ and Ba₂YIrO₆ kept their moments even with the coupling, though both are really non-magnetic (Warzanowski et al., doi:10.1103/PhysRevB.108.125120, 2023; and Hammerath et al., arXiv:1707.06027, 2017)."]}, "run_times": {"this_property": ["Our DFT code, r²SCAN single point with density of states, 2 runs (18 atoms, 147 k-points, 845-point k-mesh for the density of states, spin-polarised): 66 to 79 s each on 16 vCPUs (AMD EPYC).", "Of these, the runs added for the analysis of the shells (methods run: r²SCAN) used 21 vCPU-minutes.", "Of these, the runs added for the analysis of the band edges (methods run: r²SCAN) used 18 vCPU-minutes.", "A calculation may also rest on runs that weren't added for it."]}}